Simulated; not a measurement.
{"formula": "K3Bi3HfSe8", "space_group": "R-3m", "property": "phonon spectrum", "method": {"name": "harmonic phonons by finite displacements in r²SCAN+rVV10", "program": "The DFT code for the forces and phonopy 4.13 for the interpolation, with our own scripts for the force constants and sums", "known_error": "In our tests of r²SCAN on insulators without moments, the highest optical frequency at Γ, without any longitudinal shift, was typically 1.3% from the measured one (91 crystals) and the entropy at 298 K 1.2% (62), with nine in ten within about 6 and 4%, but one soft polar mode was 30% too low."}, "notes": ["The force constants are from frozen waves at 4 distinct wavevectors, on a superlattice that is at least 16 Å across.", "The LO–TO splitting is from Born charges and ε∞ found by perturbation theory with r²SCAN.", "The optical frequencies at Γ are without the shift of the longitudinal modes.", "The sums over the modes are given whether or not the crystal survives to each temperature, and leave out anharmonicity and thermal expansion.", "An instability between the calculated wavevectors could be missed, as could a weak one to a uniform strain.", "The Debye temperature is that of a Debye spectrum with the same mean frequency, and can lie far from the usual one, which rests on the sound waves.", "The dispersion's lines are in the reciprocal axes of the conventional cell, and run from Γ up to the wave that doubles the primitive cell. A point with * is interpolated, which is least sure for the lowest branches, and can make a real mode imaginary. At ζ = 0 the longitudinal modes have their shift for that direction.", "Wavevectors q are in the reciprocal axes of the conventional cell.", "The vibrations are calculated without spin–orbit coupling, which can shift them with such heavy atoms.", "The remaining notes are on the crystal's structure and ground state.", "Without spin–orbit coupling, the gap in r²SCAN+rVV10 of a compound of Pb, Bi or Po can be far wider than the real one, as it is in PbTe and Bi₂Te₃.", "With spin–orbit coupling a gap in r²SCAN+rVV10 is usually too narrow, so it needn't be nearer the real one than the gap without."], "structure": {"cell": {"a": 8.307, "c": 23.252}, "sites": [["K", "9d", 0.5, 0, 0.5], ["Bi", "9e", 0.5, 0, 0], ["Hf", "3a", 0, 0, 0], ["Se", "6c", 0, 0, 0.2608], ["Se", "18h", 0.1544, 0.8456, 0.0667]], "relaxed_in": "r²SCAN+rVV10", "starting_structure": "a calculated one from the Alexandria database"}, "values": {"has_imaginary_modes": false, "highest_frequency_cm-1": 204, "optical_frequencies_at_gamma_cm-1": [39, 40, 40, 46, 51, 51, 59, 70, 70, 75, 76, 76, 83, 83, 105, 105, 116, 123, 130, 130, 133, 133, 135, 136, 136, 137, 137, 141, 141, 142, 145, 146, 146, 152, 157, 158, 158, 164, 168, 168, 177, 181], "highest_longitudinal_frequency_at_gamma_cm-1": 204, "frequencies_at_zone_boundary_cm-1": {"q = (0, 0, 3/2)": [25, 25, 41, 42, 46, 46, 50, 52, 52, 70, 86, 87, 87, 88, 88, 94, 94, 99, 99, 102, 104, 104, 116, 116, 121, 127, 129, 129, 130, 140, 140, 140, 144, 144, 151, 151, 156, 162, 167, 167, 170, 170, 177, 192, 194], "q = (0, 1/2, 1)": [28, 35, 36, 38, 46, 49, 51, 60, 63, 69, 71, 73, 77, 78, 89, 98, 108, 108, 111, 114, 117, 118, 128, 130, 135, 135, 137, 138, 140, 140, 141, 143, 149, 151, 151, 153, 155, 155, 157, 159, 163, 164, 166, 174, 179], "q = (1/2, 0, 1/2)": [41, 42, 42, 47, 48, 48, 62, 68, 69, 74, 76, 84, 85, 86, 91, 97, 97, 99, 102, 103, 107, 108, 114, 115, 116, 127, 129, 136, 140, 142, 146, 149, 150, 154, 155, 158, 159, 160, 161, 162, 165, 167, 172, 182, 187]}, "dispersion_cm-1": {"(ζ, 0, 0)": {"ζ = 0": [0, 0, 0, 39, 40, 40, 46, 51, 52, 59, 70, 71, 75, 76, 80, 83, 90, 105, 116, 123, 124, 130, 133, 133, 135, 136, 136, 137, 137, 141, 141, 142, 145, 146, 146, 152, 157, 158, 158, 164, 166, 168, 177, 181, 189], "ζ = 3/4*": [32, 33, 43, 44, 46, 47, 51, 53, 59, 68, 78, 83, 85, 87, 91, 95, 95, 98, 105, 111, 113, 113, 115, 120, 122, 129, 132, 141, 141, 142, 143, 143, 145, 146, 147, 150, 156, 158, 161, 166, 167, 170, 177, 179, 191], "ζ = 3/2": [28, 35, 36, 38, 46, 49, 51, 60, 63, 69, 71, 73, 77, 78, 89, 98, 108, 108, 111, 114, 117, 118, 128, 130, 135, 135, 137, 138, 140, 140, 141, 143, 149, 151, 151, 153, 155, 155, 157, 159, 163, 164, 166, 174, 179]}, "(ζ, ζ, 0)": {"ζ = 0": [0, 0, 0, 39, 40, 40, 46, 51, 52, 59, 70, 71, 75, 76, 80, 83, 90, 105, 116, 123, 124, 130, 133, 133, 135, 136, 136, 137, 137, 141, 141, 142, 145, 146, 146, 152, 157, 158, 158, 164, 166, 168, 177, 181, 189], "ζ = 1/3*": [38, 38, 42, 46, 47, 47, 48, 66, 66, 72, 75, 80, 87, 88, 90, 96, 100, 102, 107, 111, 114, 114, 118, 121, 128, 128, 132, 135, 138, 141, 141, 148, 151, 152, 157, 157, 158, 159, 160, 161, 163, 164, 171, 174, 178], "ζ = 1/2": [28, 35, 36, 38, 46, 49, 51, 60, 63, 69, 71, 73, 77, 78, 89, 98, 108, 108, 111, 114, 117, 118, 128, 130, 135, 135, 137, 138, 140, 140, 141, 143, 149, 151, 151, 153, 155, 155, 157, 159, 163, 164, 166, 174, 179]}, "(0, 0, ζ)": {"ζ = 0": [0, 0, 0, 39, 40, 40, 46, 51, 51, 59, 70, 70, 75, 76, 76, 83, 83, 105, 105, 116, 124, 130, 130, 133, 133, 135, 136, 136, 137, 137, 141, 141, 142, 146, 146, 150, 154, 158, 158, 164, 165, 168, 168, 177, 204], "ζ = 3/4*": [18, 18, 29, 41, 43, 43, 48, 52, 52, 64, 76, 76, 80, 81, 81, 88, 88, 102, 102, 109, 119, 119, 124, 124, 125, 131, 134, 134, 138, 139, 139, 141, 143, 143, 148, 148, 156, 159, 166, 166, 168, 168, 176, 181, 201], "ζ = 3/2": [25, 25, 41, 42, 46, 46, 50, 52, 52, 70, 86, 87, 87, 88, 88, 94, 94, 99, 99, 102, 104, 104, 116, 116, 121, 127, 129, 129, 130, 140, 140, 140, 144, 144, 151, 151, 156, 162, 167, 167, 170, 170, 177, 192, 194]}}, "density_of_states": {"bin_width_cm-1": 20, "percent_of_modes": [0, 4, 13, 10, 10, 14, 13, 21, 13, 2, 0]}, "mean_frequency_cm-1": 113, "mean_frequency_by_element_cm-1": {"K": 116, "Bi": 76, "Hf": 96, "Se": 128}, "debye_temperature_of_the_mean_frequency_K": 217, "widest_gap_cm-1": 0, "zero_point_energy_meV_per_atom": 21.0, "vibrational_free_energy_meV_per_atom": {"50 K": 20, "100 K": 13, "200 K": -14, "298 K": -54, "600 K": -218, "1000 K": -496}, "vibrational_entropy_J_per_K_mol_atoms": {"50 K": 7.1, "100 K": 18.2, "200 K": 33.4, "298 K": 43.0, "600 K": 60.2, "1000 K": 72.8}, "isochoric_heat_capacity_J_per_K_mol_atoms": {"50 K": 11.7, "100 K": 19.8, "200 K": 23.4, "298 K": 24.2, "600 K": 24.8, "1000 K": 24.9}, "isochoric_specific_heat_at_298_K_J_per_g_K": 0.234, "mean_on_site_force_constant_N_per_m": {"K": 34, "Bi": 92, "Hf": 127, "Se": 83}, "rms_displacement_along_one_axis_at_298_K_Å": {"K": 0.144, "Bi": 0.112, "Hf": 0.109, "Se": 0.106}, "rms_displacement_along_one_axis_at_0_K_Å": {"K": 0.064, "Bi": 0.037, "Hf": 0.037, "Se": 0.045}, "rms_displacement_by_axis_at_298_K_Å": {"K": {"c": 0.124, "perpendicular to c": 0.152}, "Bi": {"c": 0.127, "perpendicular to c": 0.104}, "Hf": {"c": 0.125, "perpendicular to c": 0.099}, "Se": {"c": 0.109, "perpendicular to c": 0.105}}}, "ground_state": {"method": "r²SCAN+rVV10", "program": "dft", "energy_above_hull_meV_per_atom": 9, "magnetic_order": "none"}, "notes_on_the_results": {"notes": ["The zone's boundary is listed only where a wave doubles the cell. The softest mode there has 49% of its kinetic energy on Bi, 33% on Se and 18% on Hf, and moves the atoms mostly perpendicular to c. Hf moves furthest.", "The spectrum has no gap wider than 6 cm⁻¹."]}, "run_times": {"this_property": ["r²SCAN+rVV10 single point (15 atoms, 4×4×4 k-mesh): 26 s on 4 vCPUs (Intel Xeon).", "r²SCAN+rVV10 single point, 49 runs: from 9 s (15 atoms, 4×4×4 k-mesh) to 5.1 min (30 atoms, 32 k-points) on 16 vCPUs, summing to 51 min.", "r²SCAN DFPT permittivity and Born charges with their ground state (15 atoms, 50 k-points, 5×5×5 k-mesh for the density and further k-points of its own for the field's response): 56 s on 16 vCPUs (AMD EPYC).", "phonopy, phonon spectrum and thermal properties from given force constants (15 atoms): 4 s on 4 vCPUs (AMD EPYC).", "phonopy, phonon density of states from given force constants (15 atoms): 2 s on 4 vCPUs (AMD EPYC).", "phonopy, phonon dispersion from given force constants (15 atoms): 2 s on 4 vCPUs (AMD EPYC).", "Together these used 14 vCPU-hours."]}}